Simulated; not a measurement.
{"series": "dissociative adsorption, as the strain changes (reaction: GeH₄(g) → GeH₃* + H*; crystal: Si₀.₅Ge₀.₅; face: (001)-2×1; cover of the other sites: none; at the two atoms of one dimer (bare Si and bare Si))", "what_changes": "the strain", "about": "These values are gathered from the members' own records, and the series may have further members that aren't given here. A pair of members is compared in the methods that have both. The methods disagree on it if two put it in opposite orders, each by more than any stated margin, and it's otherwise too close to tell if one is within that margin. Signs are counted likewise. A percentage is null where the mean size is within the margin. Agreement between methods doesn't show that they're right.", "quantities": [{"quantity": "the barrier from the lowest earlier minimum on the surface to the saddle, in eV", "methods_and_checks": ["Plane-wave PAW DFT on slabs in the DFT code, with no zero-point terms. A learned potential proposed the structures, r²SCAN+rVV10 converged them, and any other method is a single point on those. This sort of step missed our check against measurements. Against 3 measured activation energies of hydrides' and HCl's sticking on Si(001) and Ge(001), with zero-point terms added and the lowest of our mechanisms for each, r²SCAN+rVV10 was off by 0.33 eV on average (98% of their mean size), and too low in each. On the same structures the error was 0.26 eV (77%) in HSE06-D3(BJ), 0.21 eV (62%) in rev-vdW-DF2, 0.19 eV (57%) in RPBE. An apparent activation energy of sticking is only a rough measure of the saddle's energy from the gas. RPBE has no dispersion term, so can put a state that dispersion binds, as it does a large adsorbed molecule, far too high. The methods' agreement is therefore also counted without it."], "members": [{"member": "that of growth on Si", "r²SCAN+rVV10": 0.53, "HSE06-D3(BJ)": 0.59, "rev-vdW-DF2": 0.56, "RPBE": 0.36}, {"member": "none", "r²SCAN+rVV10": 0.33, "HSE06-D3(BJ)": 0.33, "rev-vdW-DF2": 0.37, "RPBE": 0.39}], "agreement": {"margin": 0.03, "all methods but RPBE": {"on_each_member's_sign": {"agree": 2, "disagree": 0}, "on_each_pair's_order": {"agree": 1, "disagree": 0}}, "all methods": {"on_each_member's_sign": {"agree": 2, "disagree": 0}, "on_each_pair's_order": {"agree": 0, "disagree": 0, "too_close_to_tell": 1}}, "HSE06-D3(BJ) against r²SCAN+rVV10": {"on_each_member's_sign": {"agree": 2, "disagree": 0}, "on_each_pair's_order": {"agree": 1, "disagree": 0}, "mean_difference": 0.03, "mean_absolute_difference_as_percent_of_the_mean_size": 7.0, "mean_absolute_difference_in_changes_between_members_as_percent_of_their_mean_size": 30.0}, "rev-vdW-DF2 against r²SCAN+rVV10": {"on_each_member's_sign": {"agree": 2, "disagree": 0}, "on_each_pair's_order": {"agree": 1, "disagree": 0}, "mean_difference": 0.035, "mean_absolute_difference_as_percent_of_the_mean_size": 8.1, "mean_absolute_difference_in_changes_between_members_as_percent_of_their_mean_size": 5.0}, "RPBE against r²SCAN+rVV10": {"on_each_member's_sign": {"agree": 2, "disagree": 0}, "on_each_pair's_order": {"agree": 0, "disagree": 0, "too_close_to_tell": 1}, "mean_difference": -0.055, "mean_absolute_difference_as_percent_of_the_mean_size": 26.7, "mean_absolute_difference_in_changes_between_members_as_percent_of_their_mean_size": 115.0}}}, {"quantity": "the largest rise on the whole way from the reactants to the products, any desorption included, in eV", "methods_and_checks": ["Plane-wave PAW DFT on slabs in the DFT code, with no zero-point terms. A learned potential proposed the structures, r²SCAN+rVV10 converged them, and any other method is a single point on those. This sort of step missed our check against measurements. Against 3 measured activation energies of hydrides' and HCl's sticking on Si(001) and Ge(001), with zero-point terms added and the lowest of our mechanisms for each, r²SCAN+rVV10 was off by 0.33 eV on average (98% of their mean size), and too low in each. On the same structures the error was 0.26 eV (77%) in HSE06-D3(BJ), 0.21 eV (62%) in rev-vdW-DF2, 0.19 eV (57%) in RPBE. An apparent activation energy of sticking is only a rough measure of the saddle's energy from the gas. RPBE has no dispersion term, so can put a state that dispersion binds, as it does a large adsorbed molecule, far too high. The methods' agreement is therefore also counted without it."], "members": [{"member": "that of growth on Si", "r²SCAN+rVV10": 0.53, "HSE06-D3(BJ)": 0.59, "rev-vdW-DF2": 0.56, "RPBE": 0.46}, {"member": "none", "r²SCAN+rVV10": 0.33, "HSE06-D3(BJ)": 0.33, "rev-vdW-DF2": 0.37, "RPBE": 0.39}], "agreement": {"margin": 0.03, "all methods but RPBE": {"on_each_member's_sign": {"agree": 2, "disagree": 0}, "on_each_pair's_order": {"agree": 1, "disagree": 0}}, "all methods": {"on_each_member's_sign": {"agree": 2, "disagree": 0}, "on_each_pair's_order": {"agree": 1, "disagree": 0}}, "HSE06-D3(BJ) against r²SCAN+rVV10": {"on_each_member's_sign": {"agree": 2, "disagree": 0}, "on_each_pair's_order": {"agree": 1, "disagree": 0}, "mean_difference": 0.03, "mean_absolute_difference_as_percent_of_the_mean_size": 7.0, "mean_absolute_difference_in_changes_between_members_as_percent_of_their_mean_size": 30.0}, "rev-vdW-DF2 against r²SCAN+rVV10": {"on_each_member's_sign": {"agree": 2, "disagree": 0}, "on_each_pair's_order": {"agree": 1, "disagree": 0}, "mean_difference": 0.035, "mean_absolute_difference_as_percent_of_the_mean_size": 8.1, "mean_absolute_difference_in_changes_between_members_as_percent_of_their_mean_size": 5.0}, "RPBE against r²SCAN+rVV10": {"on_each_member's_sign": {"agree": 2, "disagree": 0}, "on_each_pair's_order": {"agree": 1, "disagree": 0}, "mean_difference": -0.005, "mean_absolute_difference_as_percent_of_the_mean_size": 15.1, "mean_absolute_difference_in_changes_between_members_as_percent_of_their_mean_size": 65.0}}}, {"quantity": "the saddle's energy from the gas, in eV", "methods_and_checks": ["Plane-wave PAW DFT on slabs in the DFT code, with no zero-point terms. A learned potential proposed the structures, r²SCAN+rVV10 converged them, and any other method is a single point on those. This sort of step missed our check against measurements. Against 3 measured activation energies of hydrides' and HCl's sticking on Si(001) and Ge(001), with zero-point terms added and the lowest of our mechanisms for each, r²SCAN+rVV10 was off by 0.33 eV on average (98% of their mean size), and too low in each. On the same structures the error was 0.26 eV (77%) in HSE06-D3(BJ), 0.21 eV (62%) in rev-vdW-DF2, 0.19 eV (57%) in RPBE. An apparent activation energy of sticking is only a rough measure of the saddle's energy from the gas. RPBE has no dispersion term, so can put a state that dispersion binds, as it does a large adsorbed molecule, far too high. The methods' agreement is therefore also counted without it."], "members": [{"member": "that of growth on Si", "r²SCAN+rVV10": -0.03, "HSE06-D3(BJ)": -0.1, "rev-vdW-DF2": 0.09, "RPBE": 0.46}, {"member": "none", "r²SCAN+rVV10": -0.06, "HSE06-D3(BJ)": -0.12, "rev-vdW-DF2": 0.06, "RPBE": 0.41}], "agreement": {"margin": 0.03, "all methods but RPBE": {"on_each_member's_sign": {"agree": 0, "disagree": 2}, "on_each_pair's_order": {"agree": 0, "disagree": 0, "too_close_to_tell": 1}}, "all methods": {"on_each_member's_sign": {"agree": 0, "disagree": 2}, "on_each_pair's_order": {"agree": 0, "disagree": 0, "too_close_to_tell": 1}}, "HSE06-D3(BJ) against r²SCAN+rVV10": {"on_each_member's_sign": {"agree": 1, "disagree": 0, "too_close_to_tell": 1}, "on_each_pair's_order": {"agree": 0, "disagree": 0, "too_close_to_tell": 1}, "mean_difference": -0.065, "mean_absolute_difference_as_percent_of_the_mean_size": 144.4, "mean_absolute_difference_in_changes_between_members_as_percent_of_their_mean_size": null}, "rev-vdW-DF2 against r²SCAN+rVV10": {"on_each_member's_sign": {"agree": 0, "disagree": 1, "too_close_to_tell": 1}, "on_each_pair's_order": {"agree": 0, "disagree": 0, "too_close_to_tell": 1}, "mean_difference": 0.12, "mean_absolute_difference_as_percent_of_the_mean_size": 266.7, "mean_absolute_difference_in_changes_between_members_as_percent_of_their_mean_size": null}, "RPBE against r²SCAN+rVV10": {"on_each_member's_sign": {"agree": 0, "disagree": 1, "too_close_to_tell": 1}, "on_each_pair's_order": {"agree": 0, "disagree": 0, "too_close_to_tell": 1}, "mean_difference": 0.48, "mean_absolute_difference_as_percent_of_the_mean_size": 1066.7, "mean_absolute_difference_in_changes_between_members_as_percent_of_their_mean_size": null}}}, {"quantity": "the adsorption energy, in eV", "methods_and_checks": ["Plane-wave PAW DFT on slabs in the DFT code, with no zero-point terms. A learned potential proposed the structures, r²SCAN+rVV10 converged them, and any other method is a single point on those. This sort of step missed our check against measurements. Against 3 measured activation energies of hydrides' and HCl's sticking on Si(001) and Ge(001), with zero-point terms added and the lowest of our mechanisms for each, r²SCAN+rVV10 was off by 0.33 eV on average (98% of their mean size), and too low in each. On the same structures the error was 0.26 eV (77%) in HSE06-D3(BJ), 0.21 eV (62%) in rev-vdW-DF2, 0.19 eV (57%) in RPBE. An apparent activation energy of sticking is only a rough measure of the saddle's energy from the gas. RPBE has no dispersion term, so can put a state that dispersion binds, as it does a large adsorbed molecule, far too high. The methods' agreement is therefore also counted without it."], "members": [{"member": "that of growth on Si", "r²SCAN+rVV10": -0.56, "HSE06-D3(BJ)": -0.68, "rev-vdW-DF2": -0.47, "RPBE": 0.1}, {"member": "none", "r²SCAN+rVV10": -0.39, "HSE06-D3(BJ)": -0.46, "rev-vdW-DF2": -0.32, "RPBE": 0.03}], "agreement": {"margin": 0.03, "all methods but RPBE": {"on_each_member's_sign": {"agree": 2, "disagree": 0}, "on_each_pair's_order": {"agree": 1, "disagree": 0}}, "all methods": {"on_each_member's_sign": {"agree": 0, "disagree": 1, "too_close_to_tell": 1}, "on_each_pair's_order": {"agree": 0, "disagree": 1}}, "HSE06-D3(BJ) against r²SCAN+rVV10": {"on_each_member's_sign": {"agree": 2, "disagree": 0}, "on_each_pair's_order": {"agree": 1, "disagree": 0}, "mean_difference": -0.095, "mean_absolute_difference_as_percent_of_the_mean_size": 20.0, "mean_absolute_difference_in_changes_between_members_as_percent_of_their_mean_size": 29.4}, "rev-vdW-DF2 against r²SCAN+rVV10": {"on_each_member's_sign": {"agree": 2, "disagree": 0}, "on_each_pair's_order": {"agree": 1, "disagree": 0}, "mean_difference": 0.08, "mean_absolute_difference_as_percent_of_the_mean_size": 16.8, "mean_absolute_difference_in_changes_between_members_as_percent_of_their_mean_size": 11.8}, "RPBE against r²SCAN+rVV10": {"on_each_member's_sign": {"agree": 0, "disagree": 1, "too_close_to_tell": 1}, "on_each_pair's_order": {"agree": 0, "disagree": 1}, "mean_difference": 0.54, "mean_absolute_difference_as_percent_of_the_mean_size": 113.7, "mean_absolute_difference_in_changes_between_members_as_percent_of_their_mean_size": 141.2}}}, {"quantity": "the reaction energy, in eV", "methods_and_checks": ["Plane-wave PAW DFT on slabs in the DFT code, with no zero-point terms. A learned potential proposed the structures, r²SCAN+rVV10 converged them, and any other method is a single point on those. This sort of step missed our check against measurements. Against 3 measured activation energies of hydrides' and HCl's sticking on Si(001) and Ge(001), with zero-point terms added and the lowest of our mechanisms for each, r²SCAN+rVV10 was off by 0.33 eV on average (98% of their mean size), and too low in each. On the same structures the error was 0.26 eV (77%) in HSE06-D3(BJ), 0.21 eV (62%) in rev-vdW-DF2, 0.19 eV (57%) in RPBE. An apparent activation energy of sticking is only a rough measure of the saddle's energy from the gas. RPBE has no dispersion term, so can put a state that dispersion binds, as it does a large adsorbed molecule, far too high. The methods' agreement is therefore also counted without it."], "members": [{"member": "that of growth on Si", "r²SCAN+rVV10": -2.32, "HSE06-D3(BJ)": -2.37, "rev-vdW-DF2": -2.03, "RPBE": -1.66}, {"member": "none", "r²SCAN+rVV10": -2.34, "HSE06-D3(BJ)": -2.38, "rev-vdW-DF2": -2.06, "RPBE": -1.7}], "agreement": {"margin": 0.03, "all methods but RPBE": {"on_each_member's_sign": {"agree": 2, "disagree": 0}, "on_each_pair's_order": {"agree": 0, "disagree": 0, "too_close_to_tell": 1}}, "all methods": {"on_each_member's_sign": {"agree": 2, "disagree": 0}, "on_each_pair's_order": {"agree": 0, "disagree": 0, "too_close_to_tell": 1}}, "HSE06-D3(BJ) against r²SCAN+rVV10": {"on_each_member's_sign": {"agree": 2, "disagree": 0}, "on_each_pair's_order": {"agree": 0, "disagree": 0, "too_close_to_tell": 1}, "mean_difference": -0.045, "mean_absolute_difference_as_percent_of_the_mean_size": 1.9, "mean_absolute_difference_in_changes_between_members_as_percent_of_their_mean_size": null}, "rev-vdW-DF2 against r²SCAN+rVV10": {"on_each_member's_sign": {"agree": 2, "disagree": 0}, "on_each_pair's_order": {"agree": 0, "disagree": 0, "too_close_to_tell": 1}, "mean_difference": 0.285, "mean_absolute_difference_as_percent_of_the_mean_size": 12.2, "mean_absolute_difference_in_changes_between_members_as_percent_of_their_mean_size": null}, "RPBE against r²SCAN+rVV10": {"on_each_member's_sign": {"agree": 2, "disagree": 0}, "on_each_pair's_order": {"agree": 0, "disagree": 0, "too_close_to_tell": 1}, "mean_difference": 0.65, "mean_absolute_difference_as_percent_of_the_mean_size": 27.9, "mean_absolute_difference_in_changes_between_members_as_percent_of_their_mean_size": null}}}]}